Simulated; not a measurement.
{"formula": "Sr3Pd3Zn8", "space_group": "Immm", "property": "plasma frequency and Fermi velocity", "method": {"name": "r²SCAN", "program": "The DFT code and BoltzTraP2 26.3.1", "known_error": "In our tests on 28 metals, its plasma frequencies missed the measured ones by 13% in the median and were mostly too high, most of all in the magnets Fe and FeSn, at 1.7 and 2.6 times the measured."}, "notes": ["BoltzTraP2 interpolated the bands from 2349 irreducible k-points. The sums over the Fermi surface are at 300 K, without spin–orbit coupling. The plasma frequency is Drude's, unscreened. All electrons are taken to have one mean free path λ, which isn't calculated. Correlations that make electrons heavier are left out."], "structure": {"cell": {"a": 4.372, "b": 9.899, "c": 12.858}, "sites": [["Sr", "2a", 0, 0, 0], ["Sr", "4i", 0, 0, 0.3248], ["Pd", "2d", 0.5, 0, 0.5], ["Pd", "4h", 0, 0.2294, 0.5], ["Zn", "8l", 0, 0.2802, 0.1137], ["Zn", "8l", 0, 0.3415, 0.3181]], "relaxed_in": "r²SCAN", "starting_structure": "a calculated one from the Alexandria database"}, "values": {"plasma_frequency_eV": 4.56, "rms_fermi_velocity_1e5_m_per_s": 6.4, "resistivity_times_mean_free_path_1e-16_ohm_m2": 16.2, "lowest_plasma_frequency_eV": 3.47, "highest_plasma_frequency_eV": 5.09, "resistivity_times_mean_free_path_along_best_axis_1e-16_ohm_m2": 13.4, "resistivity_times_mean_free_path_along_worst_axis_1e-16_ohm_m2": 26.3}, "ground_state": {"method": "r²SCAN", "program": "dft", "energy_above_hull_meV_per_atom": 50, "magnetic_order": "none"}, "notes_on_the_results": {"notes": ["The plasma frequency is 5.09 eV along c, 4.93 along a and 3.47 along b, with a root mean square of 4.56. On their own k-mesh, these sums have 0.38 states per eV and atom at the Fermi level.", "The resistivity times λ is 13.4 × 10⁻¹⁶ Ω m² along c, 13.7 along a and 26.3 along b, with a harmonic mean of 16.2."]}, "run_times": {"this_property": ["r²SCAN single point with band energies, 10 runs (14 atoms, 160 k-points): from 10 s (bands at 54 k-points) to 85 s (bands at 1,174 k-points) on 16 vCPUs, summing to 7.8 min.", "BoltzTraP2, band interpolation and Boltzmann transport, 5 runs (14 atoms): from 3 s (7 bands, 54 irreducible k-points) to 41 s (8 bands, 2,349 irreducible k-points) on 4 vCPUs (AMD EPYC), summing to 64 s.", "Together these used 2.2 vCPU-hours."]}}